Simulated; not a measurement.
{"formula": "AgIn5Te8", "space_group": "F-43m", "property": "plasma frequency and Fermi velocity", "method": {"name": "r²SCAN+rVV10", "program": "The DFT code and BoltzTraP2 26.3.1", "known_error": "In our tests on 28 metals, its plasma frequencies missed the measured ones by 13% in the median and were mostly too high, most of all in the magnets Fe and FeSn, at 1.7 and 2.6 times the measured."}, "notes": ["BoltzTraP2 interpolated the bands from 56 irreducible k-points. The sums over the Fermi surface are at 300 K, without spin–orbit coupling. The plasma frequency is Drude's, unscreened. All electrons are taken to have one mean free path λ, which isn't calculated. Correlations that make electrons heavier are left out.", "The remaining notes are on the crystal's structure and ground state.", "r²SCAN+rVV10 puts Cu's and Ag's filled d levels too high, so such a compound's gap is typically 0.6 to 1.1 eV too narrow, and can close."], "caution": "Some of these results are doubtful; see the notes after them.", "values": {"plasma_frequency_eV": 0.58, "rms_fermi_velocity_1e5_m_per_s": 3.28, "resistivity_times_mean_free_path_1e-16_ohm_m2": 708}, "structure": {"cell": {"a": 12.227}, "sites": [["Ag", "4a", 0, 0, 0], ["In", "4c", 0.25, 0.25, 0.25], ["In", "16e", 0.6319, 0.6319, 0.6319], ["Te", "16e", 0.3843, 0.3843, 0.3843], ["Te", "16e", 0.87, 0.87, 0.87]], "relaxed_in": "r²SCAN+rVV10", "starting_structure": "a calculated one from the Alexandria database"}, "ground_state": {"method": "r²SCAN+rVV10", "program": "dft", "energy_above_hull_meV_per_atom": 62, "magnetic_order": "none"}, "notes_on_the_results": {"notes": ["On their own k-mesh, these sums have 0.039 states per eV and atom at the Fermi level.", "In this method it has few carriers, whose number rests on a slight overlap of the bands, so these figures are only rough.", "The remaining notes are on the crystal's structure and ground state.", "The crystal lies 62 meV per atom above another structure of this formula, one from the Materials Project in space group C2.", "Another structure of this formula, one from the Materials Project in space group P-42m, lies 58 meV per atom below the crystal.", "Spin–orbit coupling takes the ground state's density of states at the Fermi level from 0.04 to 0.00 per eV per atom."]}, "run_times": {"this_property": ["r²SCAN+rVV10 single point with band energies, 5 runs (14 atoms, 5×5×5 k-mesh): from 11 s (bands at 16 k-points) to 91 s (bands at 320 k-points) on 16 vCPUs, summing to 3.5 min.", "BoltzTraP2, band interpolation and Boltzmann transport, 3 runs (14 atoms, 11 bands): from 4 s (16 irreducible k-points) to 4 s (56 irreducible k-points) on 4 vCPUs (Intel Xeon), summing to 12 s.", "Together these used 57 vCPU-minutes."]}}